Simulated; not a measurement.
{"formula": "CsNb2PS10", "space_group": "Pc", "property": "Bader charges", "method": {"name": "r²SCAN+rVV10, with Bader's analysis of the density", "program": "our DFT code", "known_error": "In our tests on over 100 crystals, our DFT code's and VASP's mean charges of an element differed by 0.01 e in the median, and by about 0.3 e at most, in perchlorates, where our DFT code's match a calculation with all the electrons."}, "notes": ["Sites are numbered by element in the order of the structure's list, and are given only where an element's atoms differ by 0.05 e or more.", "A Bader charge is not an oxidation state: in a salt it's usually smaller, and in an alloy it also counts how the atoms share the space.", "Our own script averages the atoms' charges, and gives any maximum of the density on a bond between two like atoms of a non-metal or metalloid to those atoms.", "The remaining notes are on the crystal's structure and ground state.", "The gap in r²SCAN+rVV10 is typically 20 to 30% too narrow, by our tests."], "values": {"mean_charges_e": {"Cs": 0.85, "Nb": 1.72, "P": 1.7, "S": -0.6}, "charges_of_unlike_sites_e": {"S1": -0.97, "S2": -0.43, "S3": -0.81, "S4": -0.45, "S5": -0.83, "S6": -0.81, "S7": -0.43, "S8": -0.38, "S9": -0.49, "S10": -0.4, "S11": -0.97, "S12": -0.43, "S13": -0.81, "S14": -0.44, "S15": -0.83, "S16": -0.81, "S17": -0.42, "S18": -0.49, "S19": -0.4, "S20": -0.38}, "mean_basin_volumes_Å3": {"Cs": 37.8, "Nb": 12.1, "P": 9.7, "S": 26.9}}, "structure": {"cell": {"a": 14.083, "b": 7.499, "c": 13.018, "beta": 97.76}, "sites": [["Cs", "2a", 0, 0.0066, 0], ["Cs", "2a", 0.4982, 0.0241, 0.7543], ["Nb", "2a", 0.2703, 0.4319, 0.1098], ["Nb", "2a", 0.2735, 0.4435, 0.4013], ["Nb", "2a", 0.7738, 0.4403, 0.872], ["Nb", "2a", 0.7777, 0.4352, 0.1635], ["P", "2a", 0.1992, 0.0944, 0.2532], ["P", "2a", 0.7013, 0.0944, 0.0091], ["S", "2a", 0.1023, 0.0953, 0.7551], ["S", "2a", 0.1401, 0.3809, 0.9565], ["S", "2a", 0.1453, 0.3544, 0.2403], ["S", "2a", 0.1484, 0.3678, 0.5172], ["S", "2a", 0.2681, 0.0866, 0.1235], ["S", "2a", 0.2937, 0.1032, 0.388], ["S", "2a", 0.301, 0.3396, 0.7563], ["S", "2a", 0.3946, 0.3498, 1.0006], ["S", "2a", 0.3969, 0.4521, 0.2743], ["S", "2a", 0.4036, 0.3911, 0.5453], ["S", "2a", 0.6038, 0.095, 0.5091], ["S", "2a", 0.6443, 0.3918, 0.7198], ["S", "2a", 0.6493, 0.3559, 0.0016], ["S", "2a", 0.6522, 0.3561, 0.2793], ["S", "2a", 0.7689, 0.0922, 0.8783], ["S", "2a", 0.7966, 0.0971, 0.1434], ["S", "2a", 0.8058, 0.3389, 0.5229], ["S", "2a", 0.9005, 0.4512, 0.036], ["S", "2a", 0.9034, 0.3709, 0.3107], ["S", "2a", 0.9028, 0.3703, 0.7659]], "relaxed_in": "r²SCAN+rVV10", "starting_structure": "a calculated one from the Materials Project"}, "ground_state": {"method": "r²SCAN+rVV10", "program": "our DFT code", "energy_above_hull_meV_per_atom": 0, "magnetic_order": "none"}, "run_times": {"this_property": ["Our DFT code, r²SCAN+rVV10 single point with Bader charges (56 atoms, 32 k-points): 2.0 min on 16 vCPUs (AMD EPYC)."]}}